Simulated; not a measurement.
{"step": "Co(iPr-amd)2* + O* → Co(iPr-amd)* + CH3CH(CH3)NC(CH3)(O)NCH(CH3)CH3*", "abbreviations": {"iPr-amd": "N,N'-diisopropylacetamidinate, C8H17N2"}, "face": "Co(0001)", "about": "Part of a network of reactions for the thermal atomic layer deposition of Co on itself. The slab was cut from the crystal at rev-vdW-DF2's lattice (a = 2.478, c = 4.003 Å), and is 6.0 Å thick, with its lowest 50% of atoms held. It's a magnet in rev-vdW-DF2, with up to 1.7 μB on an atom, and the learned potentials that proposed its structures take no spin. In rev-vdW-DF2's tests of this slab with Cl, CO and an adatom, a finer k-mesh than the energies' moved an energy of adsorption by up to 0.02 eV (1.2%), a wider cell (where the site was the same) by 0.01 eV (0.7%), and more held layers by 0.02 eV (0.9%), where the percentages are of those energies' mean size. r²SCAN+rVV10 makes the clean slab a stronger magnet than rev-vdW-DF2 does (1.80 μB an atom against 1.67), and can stand apart on it: counted from CH₄ and H₂, it puts a C atom 0.67 eV higher, against at most 0.13 on the pure metals without spin.", "method": "Plane-wave PAW DFT in our DFT code. rev-vdW-DF2 made the structures and vibrations, from starts that learned potentials proposed, and r²SCAN+rVV10, optB88-vdW and RPBE are single points on those structures. optB88-vdW is close kin to rev-vdW-DF2, so their agreement shows little, and RPBE has no dispersion, so it binds large fragments too weakly. A star marks what is adsorbed. Each fragment is alone in its cell on a clean face, where a film that grows is crowded and rough. Energies are electronic, with no zero-point energy unless they say so. The slab is Co100, with its lowest 50 atoms held, in a cell of 1.33 nm² by 25 Å, with a dipole correction. Its k-mesh is 2×2 shifted for structures and 2×2 shifted for energies, which are extrapolated from a Gaussian smearing of 0.2 eV. Each energy had a search for lower electronic states. rev-vdW-DF2's also tested for a magnet, and the other methods have spin only where it found one. Wavenumbers are with the slab held still, so by the reduced mass the stretch of a bond to one of its atoms is too low, by up to about half where that atom is much the lighter. Reactants and products are each at their lowest found, and apart, from runs that aren't among those timed here. For a metal complex that any cycle doses, a whole silane, H2, O2, O3 and N2O, that is only among the forms in which it lands from the gas. Atoms count as bonded within 1.22 times the sum of their covalent radii plus 0.1 Å, and hollows of different stacking aren't told apart.", "search": "The learned potential PET-MAD began 64 scans, and refined the lowest. Another learned potential climbed from 32 copies of the lowest tops. A second search began from a low pose of Co(iPr-amd)2* that DFT had relaxed. DFT tried 2 of the lowest paths, and a lower one may exist. Moves between sites and conformers are taken to be faster than the step. One calculator jumped between all these structures, which is the likely cause of any warning on its trajectory's energy.", "known_errors": ["Against 15 barriers of small molecules on Ru, Rh, Ir and NiAl, derived from measurements (three are those of functionals that match molecular beams, one of them RPBE), the mean absolute error was 0.41 eV (46% of the mean size) in rev-vdW-DF2, 0.50 (55%) in r²SCAN+rVV10, 0.35 (39%) in optB88-vdW and 0.16 (18%) in RPBE. On average rev-vdW-DF2 put the 7 from the gas 0.56 eV (77%) too low, the 5 splittings on the surface 0.29 eV (31%) too low and the 3 recombinations 0.28 eV (22%) too high. In rev-vdW-DF2, 29 differences between them of over 0.2 eV (0.87 on average) were 58% off, and 86% had the right sign. So rev-vdW-DF2 missed our pass mark (0.2 eV and 25%, with differences under 50% off and 85% right in sign). RPBE met it. Trends between faces are barely tested. No measured case had a halogen, a precursor or a large ligand, or was on Mo or a silicide.", "In all 26 whole reactions that were checked against tabulated enthalpies (of metal halides, carbonyls and RuO₄), all four methods put the way from the gaseous precursor to the film too far uphill, by a mean 1.6 to 1.9 eV a molecule (47% to 57% of the mean size). Their spread doesn't show this error, and how it's shared among the steps is unknown.", "A random 162 steps were searched again on PET-MAD alone, about three times as hard and from another seed. In rev-vdW-DF2 its top was over 0.1 eV lower (about 14% of a typical barrier) in 24, and that much higher in 11. Only 10 of the lower ones were converged saddles that lead to the products, and those were at most 0.5 eV lower.", "As a test of the program alone, VASP made r²SCAN+rVV10 single points on the same structures for 1099 steps of smaller fragments without spin. Its barriers differed from our DFT code's by a mean 0.004 eV (0.6% of their mean size), and by at most 0.03."], "outcome": "On the lowest proposed path DFT couldn't converge this step's saddle, so the barrier is only an estimate, which may be too high or too low. The top is no stationary point: DFT relaxed it with its reacting coordinates held where PET-MAD's path was highest, and with springs on any other bond within the adsorbate that was about to part. Its distances from the slab were held too, as a first relaxation slid away from that point or was otherwise unsound. ", "reaction_energy_eV": {"rev-vdW-DF2": 0.93, "r²SCAN+rVV10": 0.36, "optB88-vdW": 1.13, "RPBE": 0.94, "range": "0.77 eV, 92% of their mean size (0.77 eV without RPBE)", "signs": "agree"}, "in_rev-vdW-DF2": {"apart": {"Co(iPr-amd)2*": "Co to 3 Co; N to 1 Co (×3)", "O*": "O to 3 Co", "Co(iPr-amd)*": "Co to 3 Co; N to 2 Co", "CH3CH(CH3)NC(CH3)(O)NCH(CH3)CH3*": "N to 2 Co (×2); O to 3 Co"}, "at_the_top": {"bonds_to_the_slab_Å": {"Co1–Co(s)": [2.19, 2.74, 2.77], "N7–Co(s)": [1.91], "N18–Co(s)": [1.94, 2.2], "C21–Co(s)": [2.37], "H22–Co(s)": [1.79], "C33–Co(s)": [1.94], "N34–Co(s)": [2.01], "N45–Co(s)": [1.99], "O56–Co(s)": [1.91]}, "own_bonds_Å": {"C2–C6": 1.53, "C6–N7": 1.5, "N7–C8": 1.5, "C8–C10": 1.54, "C8–C14": 1.53, "C6–N18": 1.5, "N18–C19": 1.48, "C19–C21": 1.51, "C21–H22": 1.14, "C19–C25": 1.54, "C29–C33": 1.51, "Co1–N34": 1.98, "C33–N34": 1.47, "N34–C35": 1.5, "C35–C37": 1.53, "C35–C41": 1.52, "Co1–N45": 1.91, "C33–N45": 1.48, "N45–C46": 1.5, "C46–C48": 1.54, "C46–C52": 1.52, "Co1–O56": 1.86, "C6–O56": 1.4}, "bader_charge_e": -1.52, "bader_charges_e": {"Co1": 0.75, "C2": 0.02, "C6": 1.02, "N7": -0.96, "C8": 0.29, "C10": -0.0, "C14": 0.02, "N18": -0.98, "C19": 0.35, "C21": -0.08, "C25": -0.0, "C29": 0.01, "C33": 0.44, "N34": -0.97, "C35": 0.31, "C37": 0.01, "C41": -0.0, "N45": -0.94, "C46": 0.32, "C48": -0.01, "C52": 0.03, "O56": -1.03}, "work_function_eV": {"clean": 5.22, "with_it": 3.47}, "d_band_centre_of_the_bonded_atoms_when_clean_eV": -1.39, "moment_of_the_cell_μB": {"clean": 165.6, "with_it": 164.65}, "largest_move_of_a_slab_atom_Å": 0.24}}, "notes": ["Whatever has over nine atoms other than H is in a wider cell than the rest. Each energy is taken against its own cell's clean slab."], "doubts": ["Some of these results are doubtful; see the notes after them."], "notes_on_the_results": {"doubts": ["The top changes the cell's moment by -0.9 μB in rev-vdW-DF2, but by +1.8 in r²SCAN+rVV10, so their magnetic states may differ."]}, "run_times": ["a search for a fragment's poses with the learned potential PET-MAD (155 atoms): 2,912 s on 16 vCPUs (AMD EPYC).", "a search for a step's saddles with the learned potential PET-MAD, 2 runs (156 atoms): 8,925 to 9,415 s each on 16 vCPUs (Intel Xeon).", "rev-vdW-DF2 search for a saddle and its ends in our DFT code, with the learned potential PET-MAD choosing the steps, 2 runs (156 atoms): 6,168 to 35,475 s each on 16 vCPUs (AMD EPYC, Intel Xeon).", "rev-vdW-DF2 relaxation of a slab in our DFT code (100 atoms): 225 s on 16 vCPUs (AMD EPYC).", "rev-vdW-DF2 single point on a slab in our DFT code, with a search for lower electronic states, 3 runs (100 to 156 atoms): 518 to 685 s each on 16 vCPUs (Intel Xeon).", "r²SCAN+rVV10 single point on a slab in our DFT code, with a search for lower electronic states, 2 runs (100 to 156 atoms): 836 to 922 s each on 16 vCPUs (AMD EPYC, Intel Xeon).", "optB88-vdW single point on a slab in our DFT code, with a search for lower electronic states, 2 runs (100 to 156 atoms): 289 to 609 s each on 16 vCPUs (AMD EPYC, Intel Xeon).", "RPBE single point on a slab in our DFT code, with a search for lower electronic states, 2 runs (100 to 156 atoms): 297 to 698 s each on 16 vCPUs (AMD EPYC, Intel Xeon).", "searches for saddles and their ends with a learned potential, and not DFT (156 atoms): 45 s on one shared H100.", "rev-vdW-DF2 relaxation of a held top in our DFT code, with the learned potential PET-MAD choosing the steps, 2 runs (156 atoms): 273 to 1,687 s each on 16 vCPUs (AMD EPYC).", "rev-vdW-DF2 force constants of an adsorbate by finite differences in our DFT code, 10 runs (156 atoms): 1,733 to 5,508 s each on 16 vCPUs (AMD EPYC, Intel Xeon)."]}